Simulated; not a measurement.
{"formula": "TiZn12", "space_group": "I4/mmm", "property": "electric field gradients and quadrupole couplings", "method": {"name": "r²SCAN", "program": "dft", "known_error": "In our tests on 74 crystals, none a known magnet or with a U, 83 quadrupole couplings lay typically 10% from the measured ones, but small ones can be far off, and in four salts with nearly degenerate d orbitals Fe's Mössbauer splittings were mostly 1.6 to 3 times too large."}, "notes": ["The gradients are for atoms at rest. Vzz is the tensor's principal value of largest size. A coupling is the size of eQVzz/h, for the isotope's tabulated quadrupole moment Q (Stone, IAEA, INDC(NDS)-0833, 2021). A site's number counts its element's sites in the structure's order.", "The gradients are those of the magnetic state, whose order, uneven filling of the orbitals or slight distortion can give a site a gradient or an asymmetry that the structure's symmetry forbids. Where it makes a site's atoms differ, the largest is given. An NQR line leaves out the hyperfine field of that order, which would split it.", "The remaining notes are on the crystal's structure and ground state.", "r²SCAN can give a metal moments that are too large, or that the real one lacks, and can choose the wrong order."], "caution": "Some of these results are doubtful; see the notes after them.", "structure": {"cell": {"a": 8.57, "c": 5.083}, "sites": [["Ti", "2a", 0, 0, 0], ["Zn", "8f", 0.25, 0.25, 0.25], ["Zn", "8i", 0.3495, 0, 0], ["Zn", "8j", 0.2892, 0.5, 0]], "relaxed_in": "r²SCAN", "starting_structure": "a guess, made by putting other elements into another crystal's structure, and relaxing or resizing it with learned potentials"}, "values": {"sites": {"Ti": {"Vzz_1e21_V_per_m2": -1.68, "asymmetry": 0.0, "isotope": "49Ti", "quadrupole_coupling_size_MHz": 10.0, "highest_NQR_line_MHz": 2.15}, "Zn1": {"Vzz_1e21_V_per_m2": -1.41, "asymmetry": 0.34, "Vzz_axis": "at 31° to its shortest bond (to Zn)", "isotope": "67Zn", "quadrupole_coupling_size_MHz": 4.17, "highest_NQR_line_MHz": 1.22}, "Zn2": {"Vzz_1e21_V_per_m2": 3.37, "asymmetry": 0.71, "Vzz_axis": "along c", "isotope": "67Zn", "quadrupole_coupling_size_MHz": 9.95, "highest_NQR_line_MHz": 2.76}, "Zn3": {"Vzz_1e21_V_per_m2": 2.08, "asymmetry": 0.37, "Vzz_axis": "at right angles to c", "isotope": "67Zn", "quadrupole_coupling_size_MHz": 6.12, "highest_NQR_line_MHz": 1.79}}}, "ground_state": {"method": "r²SCAN", "program": "dft", "energy_above_hull_meV_per_atom": 20, "magnetic_order": "antiferromagnetic"}, "notes_on_the_results": {"notes": ["At Ti, a coarser mesh of k-points may change the gradient by up to a quarter, or by 0.04 × 10²¹ V/m² where it is small."]}, "run_times": {"this_property": ["r²SCAN single point with electric field gradients, 2 runs (26 atoms, spin-polarised): 25 s (144 k-points) and 60 s (252 k-points) on 16 vCPUs."]}}